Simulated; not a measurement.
{"formula": "BiCr(PO4)2", "space_group": "P-3m1", "property": "lattice thermal conductivity", "of": {"temperature_K": 300}, "method": {"name": "harmonic phonons by finite displacements in r²SCAN+U", "program": "Our DFT code for the forces and phonopy 4.13 for the interpolation, with our own scripts for the force constants and sums", "known_error": "In our tests of r²SCAN, 11 of 136 crystals with a measured structure had an imaginary mode, and in 7 crystals whose lowest mode was at 20i to 73i cm⁻¹, VASP's lay within 9 cm⁻¹ of it."}, "notes": ["Its magnetic state has less symmetry than its space group, as has any distortion that comes with it, which can split modes, and where it makes two kinds of one named point, the softer is listed.", "The vibrations are calculated without spin–orbit coupling, which can shift them with such heavy atoms.", "The remaining notes are on the crystal's structure and ground state.", "In our tests on oxides, the gap in r²SCAN with a U missed measured ones by 0.5 eV on average, and was about as often too wide as too narrow.", "With spin–orbit coupling a gap in r²SCAN+U is usually too narrow, so it needn't be nearer the real one than the gap without.", "r²SCAN+U can choose the wrong magnetic order, or give one to a crystal that really has none."], "caution": "Some of these results are doubtful; see the notes after them.", "structure": {"cell": {"a": 5.089, "c": 6.587}, "sites": [["Bi", "1a", 0, 0, 0], ["Cr", "1b", 0, 0, 0.5], ["P", "2d", "1/3", "2/3", 0.2313], ["O", "2d", "1/3", "2/3", 0.0004], ["O", "6i", 0.1679, 0.8321, 0.3053]], "relaxed_in": "r²SCAN+U (U = 1 eV on Cr)", "starting_structure": "a calculated one from the Alexandria database"}, "values": {"conductivity_W_per_m_K": null}, "ground_state": {"method": "r²SCAN+U", "program": "our DFT code", "energy_above_hull_meV_per_atom": 67, "magnetic_order": "antiferromagnetic"}, "notes_on_the_results": {"notes": ["No conductivity was calculated, since the Boltzmann equation needs every phonon to be real.", "There are imaginary modes at 6 of the 6 wavevectors that were calculated. The lowest calculated mode is 98i cm⁻¹ at Γ. It has 43% of its kinetic energy on Bi and 43% on O, and moves the atoms mostly perpendicular to c. O moves furthest. So the crystal would distort at 0 K, unless zero-point motion prevents it. Heat can make such a structure stable, which harmonic phonons can't show."]}, "run_times": {"this_property": ["Our DFT code, r²SCAN+U single point, 101 runs (spin-polarised): from 17 s (24 atoms, 64 k-points) to 59 s (48 atoms, 32 k-points) on 16 vCPUs, summing to 57 min.", "Our DFT code, PBEsol+U single point (24 atoms, 36 k-points, spin-polarised): 14 s on 4 vCPUs (AMD EPYC).", "Our DFT code, PBEsol+U single point (24 atoms, 135 k-points, spin-polarised): 13 s on 16 vCPUs (Intel Xeon).", "Our DFT code, PBEsol+U relaxation (24 atoms, 36 k-points, spin-polarised, 6 steps): 9 s on 16 vCPUs (AMD EPYC).", "Our DFT code, PBEsol+U single point with band energies, 3 runs (24 atoms, 135 k-points, spin-polarised): from 14 s (bands at 34 k-points) to 26 s (bands at 82 k-points) on 16 vCPUs, summing to 63 s.", "Our DFT code, PBEsol+U DFPT permittivity and Born charges with their ground state (24 atoms, 48 k-points, further k-points of its own for the field's response, spin-polarised): 34 s on 16 vCPUs (AMD EPYC).", "phonopy, phonon spectrum and thermal properties from given force constants (12 atoms): 6 s on 4 vCPUs (AMD EPYC).", "phonopy, phonon density of states from given force constants (12 atoms): 3 s on 4 vCPUs (AMD EPYC).", "Together these used 16 vCPU-hours."]}}